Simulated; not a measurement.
{"formula": "Fe5Co", "space_group": "Cmmm", "property": "magnetic ground state among collinear orders", "method": {"name": "r²SCAN", "program": "dft", "known_error": "On metals of V to Ni other than oxides and halides in our tests, it told rightly whether a magnet has a net moment or is an antiferromagnet in 82 of 96, made strong magnets' net moments 14% too large on average, and gave moments to 13 of 22 that have no magnetic order. Its competing phases and elements may have used one too. Put on one zero, their energies agreed within 0.13 meV per atom in nine of ten, but about one magnetic run in fifty ended in another state."}, "notes": ["The moments are spins alone, and a site's is that within a sphere whose radius is about 0.4 of its atom's shortest bond.", "A label such as Fe1 counts that element's sites, in the structure's order.", "Moments that are too large can reverse the polarisation's sign, as they do in iron.", "r²SCAN puts the magnetic metals Cr, Fe and Co too low in energy beside many of their compounds, so one that has been made can seem unstable, most of all where that element is among its competing phases.", "In our tests r²SCAN made most magnetic metals' net moments too large, a few by over half. A weak moment can be several times too large, and even a large one may not be real."], "caution": "Some of these results are doubtful; see the notes after them.", "structure": {"cell": {"a": 4.028, "b": 12.098, "c": 2.844}, "sites": [["Fe", "2a", 0, 0, 0], ["Fe", "4i", 0, 0.3358, 0], ["Fe", "4j", 0, 0.168, 0.5], ["Co", "2c", 0.5, 0, 0.5]], "relaxed_in": "r²SCAN", "starting_structure": "a calculated one from the Alexandria database"}, "values": {"magnetic_order": "ferromagnetic", "kind_of_order_is_decided_in_this_method": true, "net_moment_μB_per_formula_unit": 15.04, "magnetisation_T": 2.53, "site_moments_μB": {"Fe1": 2.89, "Fe2": 2.81, "Fe3": 2.74, "Co": 1.92}, "spin_polarisation_at_fermi_level_percent": -53, "list_of_orders": [{"order": "parallel spins", "energy_meV_per_magnetic_atom": 0}, {"order": "spins opposed in none of the Co–Fe2 pairs at 2.44 Å, none of the Co–Fe1 pairs at 2.47 Å, 1/3 of the Fe2–Fe3 pairs at 2.47 Å and none of the Fe1–Fe2 pairs at 2.83 Å", "energy_meV_per_magnetic_atom": 128}, {"order": "spins opposed in none of the Co–Fe2 pairs at 2.44 Å, all of the Co–Fe1 pairs at 2.47 Å, none of the Fe2–Fe3 pairs at 2.47 Å and all of the Fe1–Fe2 pairs at 2.83 Å", "energy_meV_per_magnetic_atom": 253}, {"order": "spins opposed in all of the Co–Fe2 pairs at 2.44 Å, none of the Co–Fe1 pairs at 2.47 Å, none of the Fe2–Fe3 pairs at 2.47 Å and all of the Fe1–Fe2 pairs at 2.83 Å (1.4 μB on Co)", "energy_meV_per_magnetic_atom": 293}]}, "ground_state": {"method": "r²SCAN", "program": "dft", "energy_above_hull_meV_per_atom": 5}, "notes_on_the_results": {"notes": ["By their coarse meshes of k-points, the list's energies can be several meV off.", "The polarisation is averaged over about 0.1 eV, and is negative since it favours the minority spin.", "This is the lowest state found from 29 collinear starts. The list's distances and energies, per Fe or Co atom, are from rougher runs with fewer k-points, on the structure relaxed from parallel spins. With the two compared states relaxed and with the full k-points, the best other state lies 123 meV per Fe or Co atom higher. The list leaves out further states, from +328 up."]}}